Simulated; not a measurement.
{"step": "Al(N(CH3)2)3F* → Al(N(CH3)2)2F* + N(CH3)2*", "face": "Al₃Ta(110)", "about": "Part of a network of reactions for the thermal atomic layer deposition of Al3Ta on itself. The slab was cut from the crystal at rev-vdW-DF2's lattice (a = 3.846, c = 8.550 Å), and is 8.1 Å thick, with its lowest 57% of atoms held and Al outermost. In rev-vdW-DF2 it had the lowest surface energy of 23 endings of 9 low-index faces that aren't polar, each in its smallest cell, at chemical potentials midway between those of the film's equilibria with its two neighbouring solids. In rev-vdW-DF2's tests of this slab with Cl, CO and an adatom, a finer k-mesh than the energies' moved an energy of adsorption by up to 0.01 eV (0.7%), a wider cell (where the site was the same) by 0.01 eV (0.6%), and more held layers by 0.04 eV (2.3%), where the percentages are of those energies' mean size.", "method": "Plane-wave PAW DFT in our DFT code. rev-vdW-DF2 made the structures and vibrations, from starts that learned potentials proposed, and r²SCAN+rVV10, optB88-vdW and RPBE are single points on those structures. optB88-vdW is close kin to rev-vdW-DF2, so their agreement shows little, and RPBE has no dispersion, so it binds large fragments too weakly. A star marks what is adsorbed. Each fragment is alone in its cell on a clean face, where a film that grows is crowded and rough. Energies are electronic, with no zero-point energy unless they say so. The slab is Al88Ta24, with its lowest 64 atoms held, in a cell of 1.86 nm² by 27.5 Å, with a dipole correction. Its k-mesh is 2×2 shifted for structures and 3×3 shifted for energies, which are extrapolated from a Gaussian smearing of 0.2 eV. Each energy had a search for lower electronic states. rev-vdW-DF2's also tested for a magnet, and the other methods have spin only where it found one. Wavenumbers are with the slab held still, so by the reduced mass the stretch of a bond to one of its atoms is too low, by up to about half where that atom is much the lighter. Reactants and products are each at their lowest found, and apart, from runs that aren't among those timed here. Atoms count as bonded within 1.22 times the sum of their covalent radii plus 0.1 Å, and hollows of different stacking aren't told apart.", "search": "The learned potential PET-MAD began 18 scans and 40 guesses with the bonds half made, and refined the lowest, which it also tried at 24 other places. Another learned potential climbed from 32 copies of the lowest tops. DFT tried 2 of the lowest paths, and a lower one may exist. Moves between sites and conformers are taken to be faster than the step. One calculator jumped between all these structures, which is the likely cause of any warning on its trajectory's energy.", "known_errors": ["Against 15 barriers of small molecules on Ru, Rh, Ir and NiAl, derived from measurements (three are those of functionals that match molecular beams, one of them RPBE), the mean absolute error was 0.41 eV (46% of the mean size) in rev-vdW-DF2, 0.50 (55%) in r²SCAN+rVV10, 0.35 (39%) in optB88-vdW and 0.16 (18%) in RPBE. On average rev-vdW-DF2 put the 7 from the gas 0.56 eV (77%) too low, the 5 splittings on the surface 0.29 eV (31%) too low and the 3 recombinations 0.28 eV (22%) too high. In rev-vdW-DF2, 29 differences between them of over 0.2 eV (0.87 on average) were 58% off, and 86% had the right sign. So rev-vdW-DF2 missed our pass mark (0.2 eV and 25%, with differences under 50% off and 85% right in sign). RPBE met it. Trends between faces are barely tested. No measured case had a halogen, a precursor or a large ligand, or was on Mo or a silicide.", "In all 26 whole reactions that were checked against tabulated enthalpies (of metal halides, carbonyls and RuO₄), all four methods put the way from the gaseous precursor to the film too far uphill, by a mean 1.6 to 1.9 eV a molecule (47% to 57% of the mean size). Their spread doesn't show this error, and how it's shared among the steps is unknown.", "A random 162 steps were searched again on PET-MAD alone, about three times as hard and from another seed. In rev-vdW-DF2 its top was over 0.1 eV lower (about 14% of a typical barrier) in 24, and that much higher in 11. Only 10 of the lower ones were converged saddles that lead to the products, and those were at most 0.5 eV lower.", "As a test of the program alone, VASP made r²SCAN+rVV10 single points on the same structures for 1099 steps of smaller fragments without spin. Its barriers differed from our DFT code's by a mean 0.004 eV (0.6% of their mean size), and by at most 0.03."], "outcome": "The top is a saddle that was converged on DFT's forces, with a negative curvature along its mode. DFT relaxations from its two sides gave the structures before and after it. Those could stop at 0.05 eV/Å, so either may be a shelf and no true minimum.", "top_above_the_reactants_eV": {"rev-vdW-DF2": 0.28, "r²SCAN+rVV10": 0.28, "optB88-vdW": 0.32, "RPBE": 0.24, "range": "0.08 eV, 29% of their mean size (0.04 eV without RPBE)"}, "reaction_energy_eV": {"rev-vdW-DF2": -0.95, "r²SCAN+rVV10": -1.02, "optB88-vdW": -0.86, "RPBE": -1.2, "range": "0.34 eV, 34% of their mean size (0.16 eV without RPBE)", "signs": "agree"}, "rates": {"about": "By transition-state theory, at kT/h over the highest in free energy of the top and the two sides, with no tunnelling, diffusion or count of equivalent paths. Where two fragments meet, a constant is per site, and is to be multiplied by both coverages. The adsorbate's atoms vibrate harmonically on a rigid slab, with imaginary modes and those under 50 cm⁻¹ raised to that, which understates the entropy of what is loosely bound.", "°C": [200, 300, 400], "forward": {"rev-vdW-DF2_zero_point_change_to_the_top_eV": -0.07, "rev-vdW-DF2_prefactor_over_the_top_at_300_°C_per_s": "8.2e+12", "log10_rate_constant_per_s": {"rev-vdW-DF2": [10.5, 11.0, 11.3], "r²SCAN+rVV10": [10.5, 11.0, 11.3], "optB88-vdW": [10.1, 10.6, 11.0], "RPBE": [11.0, 11.4, 11.6], "range": [0.9, 0.8, 0.6], "range_without_RPBE": [0.4, 0.4, 0.3]}}, "backward": {"rev-vdW-DF2_zero_point_change_to_the_top_eV": -0.01, "rev-vdW-DF2_prefactor_over_the_top_at_300_°C_per_s": "3.6e+12", "log10_rate_constant_per_s": {"rev-vdW-DF2": [-0.5, 1.8, 3.4], "r²SCAN+rVV10": [-1.3, 1.1, 2.8], "optB88-vdW": [0.1, 2.2, 3.8], "RPBE": [-2.7, 0.0, 1.8], "range": [2.8, 2.2, 2.0], "range_without_RPBE": [1.4, 1.1, 1.0]}}}, "in_rev-vdW-DF2": {"apart": {"Al(N(CH3)2)3F*": "Al to 1 Al; N to 1 Al (×3)", "Al(N(CH3)2)2F*": "Al to 3 Al and 1 Ta; N to 1 Al (×2); F to 1 Al", "N(CH3)2*": "N to 2 Al"}, "along_the_path": {"before": {"eV_against_the_top_on_the_structures_mesh": -0.29, "parting_Al1–N6_Å": 2.06, "bonded": "Al to 1 Al; N to 1 Al (×3)"}, "top": {"eV_against_the_top_on_the_structures_mesh": 0.0, "parting_Al1–N6_Å": 2.85, "bonded": "Al to 2 Al and 1 Ta; N to 1 Al (×3)"}, "after": {"eV_against_the_top_on_the_structures_mesh": -0.06, "parting_Al1–N6_Å": 3.53, "bonded": "Al to 2 Al and 1 Ta; N to 1 Al (×3)"}}, "at_the_top": {"bonds_to_the_slab_Å": {"Al1–Al(s)": [2.83, 2.88], "Al1–Ta(s)": [3.17], "N6–Al(s)": [1.89], "N15–Al(s)": [2.0], "N24–Al(s)": [1.98]}, "own_bonds_Å": {"C2–N6": 1.46, "N6–C7": 1.46, "Al1–N15": 1.97, "C11–N15": 1.48, "N15–C16": 1.48, "Al1–N24": 2.02, "C20–N24": 1.48, "N24–C25": 1.48, "Al1–F29": 1.71}, "bader_charge_e": -1.61, "bader_charges_e": {"Al1": 1.89, "C2": 0.34, "N6": -1.35, "C7": 0.33, "C11": 0.28, "N15": -1.5, "C16": 0.3, "C20": 0.3, "N24": -1.49, "C25": 0.28, "F29": -0.88}, "work_function_eV": {"clean": 4.01, "with_it": 3.88}, "d_band_centre_of_the_bonded_atoms_when_clean_eV": 0.47, "largest_move_of_a_slab_atom_Å": 0.24, "wavenumbers_cm-1": "55i 68 74 84 87 131 136 152 162 179 191 198 201 209 216 218 240 244 252 271 302 304 309 318 347 369 382 466 498 501 515 525 704 884 895 911 1015 1022 1028 1062 1068 1072 1084 1095 1102 1118 1131 1135 1197 1198 1204 1373 1378 1382 1384 1401 1403 1404 1408 1412 1421 1423 1427 1430 1437 1445 1447 1456 1463 2800 2839 2841 2849 2852 2902 2903 2906 2935 2938 2941 2950 2957 2962 2976 3014 3026 3048", "structure_Å": "Al1 0.00 0.00 1.97; C2 2.01 2.60 2.71; H3 1.79 2.46 3.78; H4 2.72 3.44 2.59; H5 1.06 2.92 2.24; N6 2.50 1.36 2.12; C7 3.58 0.85 2.96; H8 4.02 -0.06 2.54; H9 4.40 1.59 3.07; H10 3.20 0.61 3.97; C11 1.81 -2.03 2.54; H12 1.90 -1.72 3.59; H13 2.47 -1.40 1.92; H14 2.17 -3.08 2.46; N15 0.41 -1.93 2.08; C16 -0.39 -2.86 2.91; H17 -0.46 -2.51 3.95; H18 -1.39 -3.00 2.49; H19 0.10 -3.85 2.91; C20 -2.82 -0.78 2.94; H21 -3.86 -0.40 2.97; H22 -2.87 -1.81 2.55; H23 -2.42 -0.79 3.97; N24 -2.01 0.09 2.06; C25 -2.28 1.48 2.48; H26 -2.02 1.61 3.54; H27 -1.70 2.20 1.88; H28 -3.36 1.73 2.35; F29 0.23 0.52 3.58; Ta(s) 0.24 0.43 -1.16; Al(s) 0.09 -2.14 0.12; Al(s) -2.19 -0.32 0.13; Al(s) 2.64 1.25 0.24"}}, "notes": ["Whatever has over nine atoms other than H is in a wider cell than the rest. Each energy is taken against its own cell's clean slab."], "run_times": ["a search for a fragment's poses with the learned potential PET-MAD (141 atoms): 1,186 s on 16 vCPUs (AMD EPYC).", "a search for a step's saddles with the learned potential PET-MAD (141 atoms): 1,694 s on 16 vCPUs (Intel Xeon).", "rev-vdW-DF2 search for a saddle and its ends in our DFT code, with the learned potential PET-MAD choosing the steps (141 atoms): 778 s on 16 vCPUs (AMD EPYC).", "rev-vdW-DF2 relaxation of a slab in our DFT code (112 atoms): 74 s on 16 vCPUs (AMD EPYC).", "rev-vdW-DF2 single point on a slab in our DFT code, with a search for lower electronic states, 2 runs (112 atoms): 42 to 577 s each on 16 vCPUs (AMD EPYC).", "r²SCAN+rVV10 single point on a slab in our DFT code, with a search for lower electronic states, 2 runs (112 to 141 atoms): 257 to 839 s each on 16 vCPUs (AMD EPYC, Intel Xeon).", "optB88-vdW single point on a slab in our DFT code, with a search for lower electronic states, 2 runs (112 to 141 atoms): 103 to 372 s each on 16 vCPUs (AMD EPYC, Intel Xeon).", "RPBE single point on a slab in our DFT code, with a search for lower electronic states, 2 runs (112 to 141 atoms): 72 to 89 s each on 16 vCPUs (AMD EPYC, Intel Xeon).", "searches for saddles and their ends with a learned potential, and not DFT (141 atoms): 39 s on one shared H100.", "a run of our DFT code that needed more memory (141 atoms): 261 s on 16 vCPUs (AMD EPYC).", "rev-vdW-DF2 single point on a slab in our DFT code, with a search for lower electronic states (141 atoms): 341 s on 32 vCPUs (Intel Xeon).", "rev-vdW-DF2 force constants of an adsorbate by finite differences in our DFT code, 5 runs (141 atoms): 1,113 to 2,208 s each on 16 vCPUs (AMD EPYC, Intel Xeon)."]}